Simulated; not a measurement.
{"material": "TeO₂ on SnS₂", "family": "stacked monolayers of unlike semiconductors", "design": {"first": "SnS2", "second": "TeO2"}, "what": "The band offsets of one monolayer on another. The barrier for an electron is the second sheet's conduction edge less the first's, and for a hole the first's valence edge less the second's. Where a sheet's two faces are of different elements, the one named last faces the other sheet. A polar sheet's free structure may be given either way up. No sheet's stability was tested. Structures are Cartesian, in Å.", "method": "Each free sheet is relaxed in r²SCAN+rVV10 within its structure type, after a rough relaxation in PBEsol. Its band edges against the vacuum are HSE06's, with r²SCAN's shift by spin–orbit coupling. A slightly strained common cell, relaxed in r²SCAN+rVV10, adds the dipole that joining makes. It stands for a twisted or incommensurate stack, on which the spacing and binding depend. The sheets' mixing of states and screening of each other are left out, as are excitons, and an alloy is one ordered cell. All is in VASP, without spin polarisation.", "check_against_measurements": {"summary": "No barrier for electrons was scored against a measurement in this family. Five between dichalcogenides of Mo, W or Pt were missed by 0.07 eV on average (Baranowski 2017, Li 2021, Catanzaro 2023, Zhao 2024, Zhang 2025). The one that was found for another sheet, from MoS₂ into BN, is converted from two measurements for holes that disagree (Xing 2020, Huberich 2026), and the calculation is 1.3 eV under their mean. The barrier for holes failed its check, mostly through doubtful measurements that it missed by up to 2.8 eV, as from WSe₂ into SnS₂ (Zribi 2019). It was 0.4 to 0.5 eV too small into BN from three dichalcogenides (Ulstrup 2019, Sushko 2020, Magorrian 2022), and 0.4 too large from MoSe₂ into PbI₂ (Xiao 2020). From WS₂ into GaS it is 0.97 eV, against 0.58 for stoichiometric GaS and 0.92 for a sulphur-poor film (Lu 2021). The least change below is a guess from those misses. No binding energy was checked.", "properties": {"barrier for electrons": {"bar": "unchecked", "least_change_taken_as_resolved": "0.6 eV"}}, "failed": {"barrier for holes": "an error in a change of 1.12 eV, against a bar of 0.35 and 1.07 for predicting no change, mostly through three doubtful measurements among nine"}}, "first": {"name": "SnS2", "formula": "SnS2", "structure_type": "octahedra, like CdI₂", "edges_against_the_facing_vacuum_eV": {"r2SCAN": {"valence": -7.094, "conduction": -5.125}, "HSE06": {"valence": -7.396, "conduction": -4.936}, "HSE06_with_spin_orbit_shift": {"valence": -7.391, "conduction": -4.934}}, "edges_in_this_cell's_zone": ["0.28 Å⁻¹ from Γ", "M"], "gap_eV": 2.457, "least_direct_gap_eV": 2.74, "vacuum_rise_from_far_to_facing_side_eV": 0.0, "before_relaxing": {"symbols": ["S", "Sn", "S"], "cell": [[3.4892, 0.0, 0.0], [-1.7446, 3.021736, 0.0], [0.0, 0.0, 16.753491]], "positions": [[-0.0, 2.014491, 7.0], [0.0, 0.0, 8.376745], [1.7446, 1.007245, 9.753491]]}, "relaxed": {"symbols": ["S", "Sn", "S"], "cell": [[3.656027, 0.0, 0.0], [-1.828014, 3.166213, 0.0], [0.0, 0.0, 16.933342]], "positions": [[-0.0, 2.110808, 7.0], [-0.0, 0.0, 8.466671], [1.828014, 1.055404, 9.933342]]}}, "second": {"name": "TeO2", "formula": "TeO2", "structure_type": "as in tellurite", "edges_against_the_facing_vacuum_eV": {"r2SCAN": {"valence": -6.157, "conduction": -3.107}, "HSE06": {"valence": -6.6, "conduction": -2.851}, "HSE06_with_spin_orbit_shift": {"valence": -6.601, "conduction": -2.936}}, "edges_in_this_cell's_zone": ["Γ", "Γ"], "gap_eV": 3.665, "least_direct_gap_eV": 3.665, "vacuum_rise_from_far_to_facing_side_eV": -0.0, "before_relaxing": {"symbols": ["Te", "Te", "O", "O", "O", "O", "O", "O", "Te", "Te", "O", "O"], "cell": [[5.464, 0.0, 0.0], [0.0, 5.607, 0.0], [0.0, 0.0, 18.18818]], "positions": [[5.324668, 4.923507, 10.516627], [0.139332, 0.683493, 7.671553], [4.715432, 4.608954, 8.769145], [4.250992, 3.285702, 11.18818], [0.748568, 0.998046, 9.419035], [3.945008, 0.482202, 11.18818], [1.518992, 5.124798, 7.0], [1.213008, 2.321298, 7.0], [2.871332, 2.120007, 10.516627], [2.592668, 3.486993, 7.671553], [1.983432, 3.801546, 9.419035], [3.480568, 1.805454, 8.769145]]}, "relaxed": {"symbols": ["Te", "Te", "O", "O", "O", "O", "O", "O", "Te", "Te", "O", "O"], "cell": [[5.192909, 0.0, 0.0], [0.0, 5.571095, 0.0], [0.0, 0.0, 17.974703]], "positions": [[5.083525, 4.874988, 10.424034], [0.109384, 0.696107, 7.550669], [4.474066, 4.613458, 8.643875], [4.180796, 3.175455, 10.974703], [0.718843, 0.957636, 9.330829], [3.608567, 0.389907, 10.974703], [1.584341, 5.181187, 7.0], [1.012113, 2.39564, 7.0], [2.705839, 2.08944, 10.424034], [2.48707, 3.481654, 7.550669], [1.877612, 3.743184, 9.330829], [3.315297, 1.827911, 8.643875]]}}, "alignment": "type II, with electrons in SnS₂ and holes in TeO₂, 1.70 eV apart", "barriers_from_first_into_second_eV": {"electron": 1.968, "hole": -0.76}, "stack": {"principal_strains": [[0.008, -0.0079], [0.0081, -0.0078]], "spacing_A": 3.123, "rigid_binding_meV_per_A2": 13.52, "rise_of_second_sheet_by_the_dipole_eV": -0.03, "before_relaxing": {"symbols": ["S", "Sn", "S", "S", "Sn", "S", "S", "Sn", "S", "S", "Sn", "S", "S", "Sn", "S", "S", "Sn", "S", "S", "Sn", "S", "S", "Sn", "S", "S", "Sn", "S", "S", "Sn", "S", "S", "Sn", "S", "S", "Sn", "S", "S", "Sn", "S", "S", "Sn", "S", "S", "Sn", "S", "Te", "Te", "O", "O", "O", "O", "O", "O", "Te", "Te", "O", "O", "Te", "Te", "O", "O", "O", "O", "O", "O", "Te", "Te", "O", "O", "Te", "Te", "O", "O", "O", "O", "O", "O", "Te", "Te", "O", "O", "Te", "Te", "O", "O", "O", "O", "O", "O", "Te", "Te", "O", "O", "Te", "Te", "O", "O", "O", "O", "O", "O", "Te", "Te", "O", "O", "Te", "Te", "O", "O", "O", "O", "O", "O", "Te", "Te", "O", "O"], "cell": [[11.055478, 0.0, 0.0], [-5.52774, 15.705403, 0.0], [0.0, 0.0, 23.959045]], "positions": [[3.685158, 10.470269, 7.0], [3.685158, 12.564322, 8.466671], [1.842578, 11.517296, 9.933342], [5.527738, 7.329189, 7.0], [5.527738, 9.423242, 8.466671], [3.685158, 8.376215, 9.933342], [7.370318, 4.188108, 7.0], [7.370318, 6.282161, 8.466671], [5.527738, 5.235135, 9.933342], [9.212898, 1.047028, 7.0], [9.212898, 3.141081, 8.466671], [7.370318, 2.094054, 9.933342], [-1e-06, 10.470269, 7.0], [-1e-06, 12.564322, 8.466671], [-1.842581, 11.517296, 9.933342], [1.842579, 7.329189, 7.0], [1.842579, 9.423242, 8.466671], [-1e-06, 8.376215, 9.933342], [3.685159, 4.188108, 7.0], [3.685159, 6.282161, 8.466671], [1.842579, 5.235135, 9.933342], [5.527739, 1.047028, 7.0], [5.527739, 3.141081, 8.466671], [3.685159, 2.094054, 9.933342], [1.842578, 13.61135, 7.0], [7.370319, 0.0, 8.466671], [-2e-06, 14.658376, 9.933342], [-3.685161, 10.470269, 7.0], [-3.68516, 12.564322, 8.466671], [5.527738, 11.517296, 9.933342], [-1.842581, 7.329189, 7.0], [-1.84258, 9.423242, 8.466671], [7.370318, 8.376215, 9.933342], [-1e-06, 4.188108, 7.0], [-0.0, 6.282161, 8.466671], [-1.842581, 5.235135, 9.933342], [1.842579, 1.047028, 7.0], [1.842579, 3.141081, 8.466671], [-1e-06, 2.094054, 9.933342], [-1.842581, 13.61135, 7.0], [3.685159, 0.0, 8.466671], [-3.685161, 14.658376, 9.933342], [5.527738, 13.61135, 7.0], [0.0, 0.0, 8.466671], [3.685158, 14.658376, 9.933342], [5.147049, 5.515408, 13.535011], [1.000689, 10.529995, 16.408376], [4.887554, 6.129822, 15.31517], [3.460742, 6.425477, 12.984342], [1.260183, 9.91558, 14.628216], [0.696872, 7.002359, 12.984342], [5.450865, 9.043045, 16.959045], [2.686996, 9.619926, 16.959045], [2.383179, 7.912427, 13.535011], [3.764558, 8.132975, 16.408376], [4.024053, 8.747389, 14.628216], [2.123685, 7.298014, 15.31517], [-0.38069, 5.515408, 13.535011], [6.528428, 10.529995, 16.408376], [-0.640185, 6.129822, 15.31517], [8.988481, 6.425477, 12.984342], [6.787922, 9.91558, 14.628216], [6.224611, 7.002359, 12.984342], [-0.076874, 9.043045, 16.959045], [-2.840743, 9.619926, 16.959045], [7.910918, 7.912427, 13.535011], [-1.763181, 8.132975, 16.408376], [-1.503686, 8.747389, 14.628216], [7.651424, 7.298014, 15.31517], [5.147049, 0.280273, 13.535011], [1.000689, 5.294861, 16.408376], [4.887555, 0.894688, 15.31517], [3.460743, 1.190343, 12.984342], [1.260183, 4.680446, 14.628216], [0.696873, 1.767225, 12.984342], [5.450865, 3.80791, 16.959045], [2.686996, 4.384791, 16.959045], [2.383179, 2.677293, 13.535011], [3.764559, 2.897841, 16.408376], [4.024053, 3.512255, 14.628216], [2.123686, 2.062879, 15.31517], [10.674789, 0.280273, 13.535011], [6.528428, 5.294861, 16.408376], [10.415294, 0.894688, 15.31517], [8.988482, 1.190343, 12.984342], [6.787922, 4.680446, 14.628216], [6.224612, 1.767225, 12.984342], [-0.076874, 3.80791, 16.959045], [8.214735, 4.384791, 16.959045], [7.910918, 2.677293, 13.535011], [9.292298, 2.897841, 16.408376], [9.551792, 3.512255, 14.628216], [7.651425, 2.062879, 15.31517], [-0.380691, 10.750542, 13.535011], [-4.527051, 15.765129, 16.408376], [-0.640185, 11.364957, 15.31517], [-2.066997, 11.660611, 12.984342], [-4.267557, 15.150715, 14.628216], [6.224611, 12.237493, 12.984342], [-0.076875, 14.278179, 16.959045], [-2.840744, 14.85506, 16.959045], [-3.144561, 13.147562, 13.535011], [-1.763181, 13.36811, 16.408376], [-1.503687, 13.982523, 14.628216], [-3.404054, 12.533148, 15.31517], [5.147049, 10.750542, 13.535011], [1.000688, 15.765129, 16.408376], [4.887554, 11.364957, 15.31517], [3.460742, 11.660611, 12.984342], [1.260182, 15.150715, 14.628216], [0.696872, 12.237493, 12.984342], [5.450864, 14.278179, 16.959045], [2.686995, 14.85506, 16.959045], [2.383178, 13.147562, 13.535011], [3.764558, 13.36811, 16.408376], [4.024052, 13.982523, 14.628216], [2.123685, 12.533148, 15.31517]]}, "relaxed": {"symbols": ["S", "Sn", "S", "S", "Sn", "S", "S", "Sn", "S", "S", "Sn", "S", "S", "Sn", "S", "S", "Sn", "S", "S", "Sn", "S", "S", "Sn", "S", "S", "Sn", "S", "S", "Sn", "S", "S", "Sn", "S", "S", "Sn", "S", "S", "Sn", "S", "S", "Sn", "S", "S", "Sn", "S", "Te", "Te", "O", "O", "O", "O", "O", "O", "Te", "Te", "O", "O", "Te", "Te", "O", "O", "O", "O", "O", "O", "Te", "Te", "O", "O", "Te", "Te", "O", "O", "O", "O", "O", "O", "Te", "Te", "O", "O", "Te", "Te", "O", "O", "O", "O", "O", "O", "Te", "Te", "O", "O", "Te", "Te", "O", "O", "O", "O", "O", "O", "Te", "Te", "O", "O", "Te", "Te", "O", "O", "O", "O", "O", "O", "Te", "Te", "O", "O"], "cell": [[11.055478, 0.0, 0.0], [-5.52774, 15.705403, 0.0], [0.0, 0.0, 24.049252]], "positions": [[3.682922, 10.467888, 7.003535], [3.682211, 12.560156, 8.48209], [1.841581, 11.514835, 9.947705], [5.526599, 7.327919, 7.019863], [5.524553, 9.428372, 8.474335], [3.684866, 8.381397, 9.954699], [7.367691, 4.19124, 7.009575], [7.373816, 6.281253, 8.482596], [5.53042, 5.235663, 9.948964], [9.211222, 1.040129, 7.005817], [9.215406, 3.140564, 8.474035], [7.375352, 2.100187, 9.940286], [0.002588, 10.468018, 7.0], [0.002235, 12.556952, 8.480653], [-1.837571, 11.516467, 9.936281], [1.843934, 7.326966, 7.018058], [1.840233, 9.42639, 8.478491], [-0.003472, 8.382851, 9.953419], [3.684916, 4.193838, 7.010154], [3.681274, 6.281544, 8.487358], [1.83857, 5.231033, 9.961605], [5.528441, 1.043452, 7.012333], [5.527296, 3.141474, 8.478147], [3.687165, 2.105541, 9.941561], [1.841285, 13.613105, 7.015637], [7.371869, 0.001373, 8.482321], [0.001312, 14.659884, 9.955561], [7.370293, 10.468429, 7.005107], [-3.68355, 12.56225, 8.478636], [5.524428, 11.510194, 9.941749], [-1.841428, 7.325791, 7.014526], [-1.838334, 9.42503, 8.474163], [7.373204, 8.381038, 9.945174], [0.001998, 4.191108, 7.004263], [0.000528, 6.279168, 8.486073], [9.213957, 5.226438, 9.949793], [1.844674, 1.042803, 7.010772], [1.839992, 3.144195, 8.47686], [-0.006197, 2.097463, 9.940956], [-1.842605, 13.615008, 7.015503], [3.684724, 0.002142, 8.482944], [-3.686741, 14.660282, 9.95843], [5.527864, 13.611295, 7.017975], [-0.002228, 0.004474, 8.479317], [3.684534, 14.655601, 9.959225], [5.144291, 5.515275, 13.619148], [1.002299, 10.529326, 16.493978], [4.878564, 6.123124, 15.399569], [3.453472, 6.429822, 13.062352], [1.271165, 9.924941, 14.712344], [0.690743, 6.994206, 13.065415], [5.456633, 9.047734, 17.045981], [2.693105, 9.614791, 17.045934], [2.381117, 7.912372, 13.615471], [3.76634, 8.134781, 16.491175], [4.034828, 8.738562, 14.70897], [2.114131, 7.306824, 15.396597], [-0.38297, 5.513932, 13.616505], [6.529437, 10.529172, 16.494253], [-0.650372, 6.119132, 15.397017], [-2.072593, 6.436251, 13.067816], [6.798225, 9.925578, 14.713407], [6.217202, 6.996096, 13.06278], [-0.069763, 9.048024, 17.049252], [-2.835371, 9.615708, 17.047259], [7.907133, 7.914331, 13.621351], [-1.760134, 8.135682, 16.493838], [-1.4896, 8.739406, 14.714055], [7.641639, 7.306685, 15.401729], [5.143172, 0.277273, 13.623796], [1.003061, 5.292895, 16.491782], [4.880435, 0.884897, 15.405496], [3.447388, 1.181267, 13.085774], [1.271863, 4.687163, 14.711058], [0.695443, 1.761795, 13.082387], [5.456772, 3.812479, 17.045956], [2.692911, 4.380696, 17.046886], [2.384889, 2.676887, 13.622771], [3.765907, 2.898161, 16.496132], [4.034361, 3.500352, 14.714129], [2.113566, 2.073984, 15.404063], [10.67404, 0.278488, 13.618245], [6.530825, 5.293342, 16.493508], [10.403638, 0.882915, 15.397998], [8.982932, 1.195078, 13.060197], [6.801608, 4.689075, 14.713729], [6.209993, 1.763867, 13.071047], [-0.070666, 3.812599, 17.046225], [8.221331, 4.379944, 17.048037], [7.907406, 2.676436, 13.615601], [9.293948, 2.900046, 16.491424], [9.562483, 3.502333, 14.709793], [7.641437, 2.071562, 15.396636], [-0.382769, 10.749445, 13.621121], [1.002782, 0.058009, 16.493348], [-0.648031, 11.353381, 15.40349], [-2.079665, 11.659111, 13.098161], [-4.256749, 15.15692, 14.712647], [6.220777, 12.240544, 13.07815], [-0.069628, 14.283444, 17.047924], [-2.834934, 14.851068, 17.048062], [-3.145177, 13.151631, 13.629202], [-1.760578, 13.369152, 16.49806], [-1.491265, 13.973132, 14.717408], [-3.414603, 12.545776, 15.409762], [5.148006, 10.752357, 13.616966], [6.531056, 0.058777, 16.494396], [4.876115, 11.355563, 15.39723], [3.455591, 11.666399, 13.062732], [1.273591, 15.1585, 14.713923], [0.68158, 12.239515, 13.071638], [5.457072, 14.283009, 17.045361], [2.694246, 14.849427, 17.047751], [2.379819, 13.148554, 13.615993], [3.766476, 13.370084, 16.490844], [4.033914, 13.974356, 14.70823], [2.114273, 12.54253, 15.396417]]}}, "run_times": ["r²SCAN+rVV10 relaxation of a free sheet in VASP, on 9×9 k-points (3 atoms): 256 s on 16 vCPUs (AMD EPYC).", "r²SCAN and HSE06 bands of a free sheet in VASP, on 18×18 k-points (3 atoms): 174 s on 16 vCPUs (Intel Xeon).", "r²SCAN bands of a free sheet with spin–orbit coupling in VASP, on 36×36 k-points (3 atoms): 240 s on 16 vCPUs (Intel Xeon).", "r²SCAN+rVV10 relaxation of a free sheet in VASP, on 6×6 k-points (12 atoms): 1,991 s on 16 vCPUs (AMD EPYC).", "r²SCAN and HSE06 bands of a free sheet in VASP, on 10×8 k-points (12 atoms): 600 s on 60 vCPUs (AMD EPYC).", "r²SCAN bands of a free sheet with spin–orbit coupling in VASP, on 10×8 k-points (12 atoms): 339 s on 60 vCPUs (AMD EPYC).", "r²SCAN+rVV10 search for the stack's spacing in VASP, on 2×2 k-points (117 atoms): 4,922 s on 60 vCPUs (AMD EPYC).", "r²SCAN+rVV10 relaxation of the stack in VASP, on 2×2 k-points (117 atoms): 3,310 s on 60 vCPUs (AMD EPYC).", "r²SCAN+rVV10 energy and dipole of the stack in VASP, on 2×2 k-points (117 atoms): 2,362 s on 60 vCPUs (AMD EPYC).", "r²SCAN+rVV10 energy and dipole of the stack's lower sheet in VASP, on 2×2 k-points (45 atoms): 1,980 s on 60 vCPUs (AMD EPYC).", "r²SCAN+rVV10 energy and dipole of the stack's upper sheet in VASP, on 2×2 k-points (72 atoms): 1,105 s on 60 vCPUs (AMD EPYC)."]}